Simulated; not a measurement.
{"material": "amorphous Si₀.₈Nd₀.₂O₁.₉ on 4H-SiC", "family": "amorphous insulators on GaN and silicon carbide", "design": {"channel": "4H-SiC", "host": "Si", "guest": "Nd", "share": 0.2, "nitrogen": 0}, "what": "one cell of amorphous Si₀.₈Nd₀.₂O₁.₉", "formula": "Nd8O76Si32", "method": "Quenched from the melt with the learned potential PET-MAD, which also gave the vibrations, and relaxed with its cell in r²SCAN (our DFT code). The gap with vibrations is from one snapshot, so its difference from the gap at rest is noisy. A gap is at Γ. It passes over one filled level for every 20 anions, and up to as many empty ones that are spread over fewer than ten atoms. The optical permittivity is from r²SCAN in VASP.", "check_against_measurements": {"summary": "Barriers for holes were compared with 18 photoemission values from three groups, mostly of simple oxides on GaN. A change of insulator within one group's values was 0.63 eV off, against 1.03 eV for predicting no change, but among the metal oxides alone it was hardly better than predicting no change. Barriers for electrons failed the same check (1.6 eV off, no better than no change), and oxynitrides, the interface's own dipole and the other properties are unchecked.", "properties": {"barrier for holes": {"bar": "missed, with an error in a change of 0.63 eV, where 0.5 was allowed and predicting no change gives 1.03", "least_change_taken_as_resolved": "0.65 eV"}}, "failed": {"barrier for electrons": "an error in a change of 1.63 eV, against a bar of 0.50 and 1.60 for predicting no change"}}, "known_limit": "Against 12 measured cases on GaN and SiC, ten of this method's conduction edges were within about 0.8 eV, as often high as low. MgO's was about 3 eV too low, and that of an oxide of Al and Ti 1.5 eV too high. So a change in the barrier for electrons between insulators was no better than predicting none. Where our DFT code holds a lanthanide's 4f shell in the core, it uses pslibrary's PAW files with an added f projector. That projector was set by agreement with VASP, so a repeat in VASP isn't wholly independent.", "caveats": ["The learned potential treated Nd as La. DFT has Nd with its 4f shell in the core, so the edges leave out any 4f levels.", "By our own rule, a cell is partly crystallised if its cations' strongest Bragg peak is over half a perfect crystal's. Glassy ones have 0.15 to 0.4 of it, and some lie between.", "The hybrid's gaps of these glasses can miss those of real films by about 2 eV either way. Silica's is 9.9 eV against a measured 8.9 (Afanas'ev and Stesmans, 2000), and MgO's barriers on GaN are 2.3 eV for holes and 0.1 for electrons, against a measured 1.2 and 2.8 (Supardan and colleagues, 2019)."], "quench_ps": 13.8, "partly_crystallised": false, "density_g_cm3": 3.158, "optical_permittivity_zz": 2.473, "gap_ev": {"r2scan": 5.092, "hse06": 6.183, "dielectric_dependent_pbe0": 8.448, "dielectric_dependent_pbe0_with_vibrations": 8.14}, "cations": {"Nd": {"anions_around": 6.125, "median_bond_angstrom": 2.453}, "Si": {"anions_around": 4.0, "median_bond_angstrom": 1.624}}, "largest_force_left_ev_angstrom": 0.053, "structure_from_learned_potential": {"lattice_angstrom": [[12.06, 0.0, 0.0], [0.0, 12.06, 0.0], [0.0, 0.0, 12.06]], "sites_fractional": [["O", 0.0478, 0.0629, 0.0683], ["Nd", 0.2706, 0.2356, 0.6392], ["O", 0.7252, 0.3258, 0.7046], ["O", 0.1931, 0.9037, 0.6036], ["Si", 0.7704, 0.2876, 0.8247], ["O", 0.9021, 0.3155, 0.8343], ["Si", 0.0332, 0.5987, 0.0625], ["O", 0.914, 0.021, 0.8991], ["Si", 0.4168, 0.8187, 0.3549], ["O", 0.4695, 0.2935, 0.6414], ["O", 0.5068, 0.9675, 0.797], ["Si", 0.7918, 0.6937, 0.0426], ["O", 0.443, 0.2573, 0.9926], ["Si", 0.6804, 0.9201, 0.0748], ["O", 0.9441, 0.6574, 0.3611], ["O", 0.0304, 0.2958, 0.1993], ["Si", 0.601, 0.8894, 0.8535], ["Si", 0.523, 0.3083, 0.5221], ["O", 0.8527, 0.8654, 0.3677], ["Si", 0.3999, 0.5944, 0.2294], ["O", 0.8465, 0.7221, 0.5327], ["O", 0.0745, 0.1568, 0.5294], ["O", 0.288, 0.102, 0.9794], ["O", 0.7397, 0.6694, 0.7062], ["O", 0.4027, 0.6891, 0.3266], ["Si", 0.9195, 0.7684, 0.4311], ["O", 0.7223, 0.9419, 0.83], ["O", 0.2357, 0.3147, 0.0448], ["Si", 0.2848, 0.6386, 0.9972], ["O", 0.8772, 0.0537, 0.497], ["O", 0.6737, 0.8427, 0.5782], ["Si", 0.9453, 0.3844, 0.1464], ["O", 0.5316, 0.8499, 0.4154], ["O", 0.3303, 0.5334, 0.9264], ["O", 0.6524, 0.4355, 0.1219], ["O", 0.2258, 0.3493, 0.4851], ["O", 0.3145, 0.6181, 0.1296], ["Si", 0.0646, 0.8643, 0.5983], ["Si", 0.5042, 0.2047, 0.0997], ["O", 0.6489, 0.2643, 0.5108], ["O", 0.637, 0.6417, 0.5101], ["Si", 0.6092, 0.9261, 0.4948], ["Si", 0.7095, 0.3347, 0.0576], ["O", 0.3124, 0.7611, 0.9589], ["Nd", 0.0418, 0.1053, 0.2388], ["Nd", 0.0381, 0.3737, 0.5139], ["Si", 0.6467, 0.5458, 0.1967], ["O", 0.0091, 0.4623, 0.0502], ["O", 0.9235, 0.6669, 0.0281], ["O", 0.4787, 0.0725, 0.3213], ["O", 0.7468, 0.158, 0.8491], ["Nd", 0.2994, 0.9375, 0.892], ["O", 0.8377, 0.3222, 0.0957], ["O", 0.0337, 0.8284, 0.4709], ["Si", 0.7843, 0.0399, 0.9], ["Nd", 0.3073, 0.5122, 0.5094], ["O", 0.412, 0.8898, 0.2393], ["O", 0.5827, 0.7664, 0.8092], ["O", 0.7391, 0.0308, 0.0275], ["O", 0.1207, 0.9587, 0.8838], ["Nd", 0.2266, 0.3627, 0.2324], ["Si", 0.7233, 0.7178, 0.5832], ["O", 0.7044, 0.3537, 0.9234], ["Si", 0.4062, 0.1872, 0.3199], ["Si", 0.9972, 0.2364, 0.7767], ["O", 0.3595, 0.4867, 0.2969], ["O", 0.1456, 0.6168, 0.994], ["O", 0.3113, 0.4433, 0.6855], ["O", 0.6355, 0.2277, 0.0898], ["O", 0.3508, 0.0652, 0.6945], ["O", 0.7329, 0.6606, 0.9276], ["O", 0.5285, 0.4457, 0.4898], ["O", 0.1086, 0.5535, 0.5636], ["Si", 0.6427, 0.5171, 0.4608], ["Si", 0.4499, 0.982, 0.6734], ["O", 0.5853, 0.548, 0.805], ["O", 0.2555, 0.6963, 0.6099], ["O", 0.0849, 0.3166, 0.7139], ["O", 0.0636, 0.1736, 0.8756], ["O", 0.6223, 0.9385, 0.1947], ["Si", 0.0043, 0.5613, 0.2919], ["O", 0.051, 0.7523, 0.669], ["Si", 0.4995, 0.9908, 0.2159], ["Nd", 0.4562, 0.4178, 0.8073], ["O", 0.3993, 0.8569, 0.6504], ["Si", 0.6594, 0.6549, 0.8138], ["O", 0.524, 0.5947, 0.1777], ["Si", 0.1304, 0.6436, 0.6595], ["O", 0.8692, 0.0629, 0.2826], ["O", 0.8711, 0.289, 0.5337], ["O", 0.133, 0.5891, 0.7774], ["O", 0.9094, 0.4766, 0.2397], ["Si", 0.973, 0.0895, 0.5841], ["O", 0.7425, 0.4574, 0.5264], ["O", 0.4531, 0.2601, 0.2128], ["Si", 0.8221, 0.9979, 0.3883], ["O", 0.064, 0.6249, 0.1893], ["O", 0.7405, 0.6279, 0.1482], ["O", 0.3189, 0.8381, 0.4446], ["O", 0.2743, 0.1821, 0.3008], ["Si", 0.7527, 0.3284, 0.5702], ["O", 0.6899, 0.9977, 0.4168], ["O", 0.9972, 0.968, 0.6412], ["Nd", 0.1653, 0.436, 0.8672], ["O", 0.6628, 0.5209, 0.328], ["O", 0.4799, 0.0712, 0.1088], ["Si", 0.3068, 0.2312, 0.9661], ["O", 0.4394, 0.2505, 0.4337], ["O", 0.2972, 0.2811, 0.8406], ["O", 0.7729, 0.823, 0.0738], ["Si", 0.294, 0.822, 0.5756], ["O", 0.9306, 0.1539, 0.696], ["O", 0.0949, 0.4821, 0.3477], ["Si", 0.0409, 0.0504, 0.9349], ["O", 0.5809, 0.8885, 0.9874], ["O", 0.5363, 0.0081, 0.5741]]}, "structure_after_r2scan": {"lattice_angstrom": [[12.419, -0.208, 0.216], [-0.208, 11.921, 0.15], [0.216, 0.15, 11.619]], "sites_fractional": [["O", 0.0106, 0.0504, 0.0532], ["Nd", 0.2985, 0.2567, 0.6492], ["O", 0.7854, 0.3393, 0.6821], ["O", 0.2027, 0.8831, 0.5463], ["Si", 0.804, 0.2821, 0.8054], ["O", 0.9334, 0.2866, 0.8292], ["Si", 0.0277, 0.611, 0.0654], ["O", 0.9012, 0.9972, 0.866], ["Si", 0.4358, 0.7991, 0.3548], ["O", 0.4904, 0.2985, 0.6773], ["O", 0.4839, 0.9538, 0.8174], ["Si", 0.7913, 0.7102, 0.0495], ["O", 0.4381, 0.2743, 0.013], ["Si", 0.6833, 0.9304, 0.0829], ["O", 0.9188, 0.6471, 0.3702], ["O", 0.0311, 0.3041, 0.194], ["Si", 0.5842, 0.883, 0.8664], ["Si", 0.5371, 0.3171, 0.548], ["O", 0.8314, 0.8572, 0.3654], ["Si", 0.4055, 0.5869, 0.2127], ["O", 0.8383, 0.733, 0.5523], ["O", 0.0522, 0.1378, 0.4285], ["O", 0.2798, 0.1128, 0.0067], ["O", 0.7086, 0.6482, 0.7084], ["O", 0.4593, 0.6848, 0.2913], ["Si", 0.9014, 0.7654, 0.432], ["O", 0.6979, 0.9421, 0.8198], ["O", 0.2346, 0.3283, 0.0679], ["Si", 0.2781, 0.6552, 0.9917], ["O", 0.8695, 0.0314, 0.5034], ["O", 0.66, 0.8404, 0.5986], ["Si", 0.9437, 0.3858, 0.1425], ["O", 0.5272, 0.8501, 0.433], ["O", 0.3131, 0.5477, 0.9152], ["O", 0.6871, 0.4394, 0.1042], ["O", 0.2188, 0.3535, 0.4862], ["O", 0.3217, 0.6334, 0.1221], ["Si", 0.0739, 0.8624, 0.5709], ["Si", 0.5138, 0.2175, 0.1091], ["O", 0.6566, 0.2728, 0.5201], ["O", 0.6424, 0.6522, 0.4935], ["Si", 0.6002, 0.9267, 0.5147], ["Si", 0.7291, 0.3312, 0.0432], ["O", 0.309, 0.7785, 0.9467], ["Nd", 0.0015, 0.1151, 0.2287], ["Nd", 0.0395, 0.3758, 0.5344], ["Si", 0.6384, 0.5366, 0.1798], ["O", 0.0047, 0.4724, 0.0412], ["O", 0.9186, 0.6773, 0.0416], ["O", 0.4853, 0.0791, 0.3436], ["O", 0.762, 0.1526, 0.8137], ["Nd", 0.2748, 0.958, 0.9008], ["O", 0.8477, 0.3071, 0.093], ["O", 0.018, 0.8265, 0.4525], ["Si", 0.7782, 0.0328, 0.8785], ["Nd", 0.2975, 0.5276, 0.508], ["O", 0.4163, 0.8952, 0.2559], ["O", 0.5695, 0.756, 0.8277], ["O", 0.7388, 0.0389, 0.0138], ["O", 0.1014, 0.9179, 0.897], ["Nd", 0.2108, 0.3546, 0.2696], ["Si", 0.7123, 0.7182, 0.5895], ["O", 0.7448, 0.3512, 0.9054], ["Si", 0.4286, 0.2013, 0.3399], ["Si", 0.0262, 0.2179, 0.761], ["O", 0.3403, 0.4984, 0.3003], ["O", 0.1426, 0.6335, 0.9984], ["O", 0.331, 0.447, 0.6763], ["O", 0.6387, 0.2328, 0.0679], ["O", 0.3413, 0.0639, 0.7128], ["O", 0.7452, 0.6864, 0.9248], ["O", 0.5364, 0.4528, 0.509], ["O", 0.1118, 0.5602, 0.5598], ["Si", 0.6435, 0.5237, 0.4535], ["Si", 0.4365, 0.9799, 0.6891], ["O", 0.5879, 0.5387, 0.8674], ["O", 0.2507, 0.6867, 0.6453], ["O", 0.1185, 0.3121, 0.7214], ["O", 0.0755, 0.1252, 0.8426], ["O", 0.624, 0.9554, 0.2063], ["Si", 0.9851, 0.5553, 0.3], ["O", 0.0557, 0.7584, 0.662], ["Si", 0.5028, 0.0013, 0.2318], ["Nd", 0.4469, 0.4323, 0.8276], ["O", 0.386, 0.8579, 0.6512], ["Si", 0.652, 0.6521, 0.8361], ["O", 0.5125, 0.5417, 0.1461], ["Si", 0.1194, 0.641, 0.6692], ["O", 0.8381, 0.063, 0.2786], ["O", 0.8767, 0.3062, 0.4754], ["O", 0.0921, 0.5706, 0.783], ["O", 0.8975, 0.4744, 0.2346], ["Si", 0.9846, 0.0848, 0.5375], ["O", 0.7486, 0.4712, 0.5073], ["O", 0.4963, 0.2726, 0.2354], ["Si", 0.8055, 0.9901, 0.391], ["O", 0.0544, 0.6256, 0.1989], ["O", 0.7163, 0.6446, 0.1483], ["O", 0.3404, 0.7557, 0.4506], ["O", 0.3044, 0.201, 0.3127], ["Si", 0.771, 0.3404, 0.542], ["O", 0.6814, 0.0005, 0.433], ["O", 0.0365, 0.9825, 0.6116], ["Nd", 0.1587, 0.4352, 0.8896], ["O", 0.6424, 0.513, 0.3166], ["O", 0.4809, 0.0837, 0.1215], ["Si", 0.3057, 0.2434, 0.9917], ["O", 0.447, 0.2551, 0.4679], ["O", 0.2972, 0.2942, 0.8591], ["O", 0.7782, 0.84, 0.085], ["Si", 0.2962, 0.7997, 0.5759], ["O", 0.9769, 0.1792, 0.6396], ["O", 0.068, 0.4737, 0.3594], ["Si", 0.0203, 0.0157, 0.9218], ["O", 0.5833, 0.8852, 0.0058], ["O", 0.5304, 0.0111, 0.5936]]}, "run_times": ["r²SCAN and HSE06 on the channel's crystal in our DFT code (8 atoms): 8 s on 16 vCPUs (Intel Xeon).", "melt, quench and vibrations of the glass with PET-MAD, 6 runs (116 atoms): 2,160 to 2,812 s each on 4 vCPUs (AMD EPYC).", "r²SCAN relaxation of the glass in our DFT code, 6 runs (116 atoms): 204 to 504 s each on 16 vCPUs (AMD EPYC, Intel Xeon).", "levels of the glass in our DFT code, once with HSE06 and twice with dielectric-dependent PBE0, 6 runs (116 atoms): 212 to 333 s each on 16 vCPUs (AMD EPYC).", "melt and quench of the insulator on the channel with PET-MAD, 10 runs (296 atoms): 753 to 2,595 s each on 16 vCPUs (AMD EPYC, Intel Xeon).", "r²SCAN relaxation of the stack in our DFT code, 10 runs (392 atoms): 276 to 676 s each on 16 vCPUs (AMD EPYC, Intel Xeon)."]}